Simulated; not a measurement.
{"formula": "LaGdO2Te", "space_group": "I4mm", "property": "refractive index and optical absorption", "method": {"name": "r²SCAN by independent particles, moved to HSE06's gap, without excitons, local fields, phonons or spin–orbit coupling", "program": "dft", "known_error": "We have no test on magnets, and in our tests on 54 other crystals with direct gaps over 1.2 eV, it missed the refractive index measured below the gap by 3% on average."}, "notes": ["Spin–orbit coupling, which is left out, narrows the band gap by an estimated 0.12 eV, and may move the onsets by as much.", "The onsets share the error of HSE06's gap. In our tests on 150 semiconductors to which it gave 1 to 4 eV, HSE06 missed the measured gap by 0.3 eV on average, and was up to about 1 eV too narrow in ionic ones.", "The remaining notes are on the crystal's structure and ground state.", "The gap in r²SCAN is typically 20 to 30% too narrow, by our tests.", "With spin–orbit coupling a gap in r²SCAN is usually too narrow, so it needn't be nearer the real one than the gap without.", "r²SCAN can choose the wrong magnetic order, or give one to a crystal that really has none."], "values": {"refractive_index_at_long_wavelengths": 2.51, "electronic_permittivity": 6.31, "refractive_index_at_589_nm": 2.71, "refractive_index_at_589_nm_by_polarisation": {"across c": 2.8, "along c": 2.52}, "birefringence_at_long_wavelengths": 0.179, "birefringence_at_589_nm": 0.28, "abbe_number": null, "onset_of_direct_absorption_at_1_per_μm_eV": 2.61, "onset_above_band_gap_eV": 0.23, "onset_of_direct_absorption_at_10_per_μm_eV": 3.0, "direct_absorption_at_589_nm_per_μm": 0, "efficiency_of_an_ideal_solar_cell_0.5_μm_thick_by_direct_absorption_percent": 9.2}, "structure": {"cell": {"a": 4.045, "c": 12.91}, "sites": [["La", "2a", 0, 0, 0], ["Gd", "2a", 0, 0, 0.3204], ["O", "4b", 0, 0.5, 0.4039], ["Te", "2a", 0, 0, 0.6625]], "relaxed_in": "r²SCAN", "starting_structure": "a calculated one from the Open Quantum Materials Database"}, "ground_state": {"method": "r²SCAN", "program": "dft", "energy_above_hull_meV_per_atom": 13, "magnetic_order": "antiferromagnetic"}, "notes_on_the_results": {"notes": ["Every transition is moved up by 0.33 eV, which makes the least direct gap 2.59 eV, as in HSE06. The band gap in HSE06 is 2.38 eV, and without phonons nothing is absorbed between the two.", "The transition across r²SCAN's least direct gap is weak: its Kane energy 2|p|²/m is 0.50 eV, as a mean over polarisations (0.76 across c and 0.00 along c). That is summed over the 2 transitions within about 0.03 eV of the lowest. The first transition at that point whose mean Kane energy is 1 eV or more lies 0.76 eV higher.", "Some polarisation reaches 1 per μm at 2.60 eV, and at 3.05 eV all of them do, a spread of 0.45 eV. By axis, it is first reached at 2.60 eV across c and 3.05 eV along c.", "Up to 10 eV, the mean ε₂, smoothed by 0.1 eV, has peaks of 10 at 5.2 eV and 8.6 at 6.3 eV.", "The mean index rises by 0.2455 from 656 to 486 nm, for an Abbe number of 7.0, which doesn't count, since the crystal absorbs at or near those wavelengths.", "Sunlight (AM1.5G) offers 7.8 mA/cm² above the band gap of 2.38 eV, of which a film 500 nm thick on a mirror, with no reflection at its front, absorbs 4.8 by direct transitions. With only the radiative loss of a perfect absorber with that gap, a film's efficiency would be 9.2%.", "In a magnet one shift for all transitions is crude, and those within an ion's own shell, which colour many such crystals, are missing. If p, d or f levels of Te form a band edge, spin–orbit coupling mixes them, which can brighten a weak or forbidden transition, though not one that parity forbids, and can shrink the spread between polarisations. r²SCAN misplaces the f levels of La and Gd, so the transitions from or to them are unreliable."]}, "run_times": {"this_property": ["HSE06 single point with band energies (10 atoms, 36 k-points, bands at 4 k-points, spin-polarised): 35 s on 16 vCPUs (Intel Xeon).", "PBEsol+U single point (10 atoms, 3×3×3 k-mesh, spin-polarised): 8 s on 4 vCPUs (Intel Xeon).", "HSE06 single point (10 atoms, 36 k-points, spin-polarised): 24 s on 16 vCPUs (Intel Xeon).", "r²SCAN single point with independent-particle optics (10 atoms, 200 k-points, 100-point k-mesh for the optics, 146 bands, k·p interpolation between the k-points, spin-polarised): 3.7 min on 4 vCPUs (Intel Xeon).", "r²SCAN single point with independent-particle optics (10 atoms, 200 k-points, 1 k-point for the optics, 65 empty bands, spin-polarised): 3.4 min on 4 vCPUs (Intel Xeon).", "Together these used 44 vCPU-minutes."]}}